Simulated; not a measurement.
{"formula": "BaBPO5", "space_group": "P3_121", "property": "electric field gradients and quadrupole couplings", "method": {"name": "r²SCAN", "program": "dft", "known_error": "In our tests on 74 crystals, 83 quadrupole couplings of various elements lay typically 10% from the measured ones, and within 25% four times in five, though small ones can be far off."}, "notes": ["The gradients are for atoms at rest. Vzz is the tensor's principal value of largest size. A coupling is the size of eQVzz/h, for the isotope's tabulated quadrupole moment Q (Stone, IAEA, INDC(NDS)-0833, 2021). A site's number counts its element's sites in the structure's order.", "The remaining notes are on the crystal's structure and ground state.", "The gap in r²SCAN is typically 20 to 30% too narrow, by our tests."], "caution": "Some of these results are doubtful; see the notes after them.", "values": {"sites": {"Ba": {"Vzz_1e21_V_per_m2": -11.2, "asymmetry": 0.1, "isotope": "137Ba", "quadrupole_coupling_size_MHz": 64.2, "highest_NQR_line_MHz": 32.1}, "B": {"Vzz_1e21_V_per_m2": -0.85, "asymmetry": 0.73, "Vzz_axis": "along c", "isotope": "11B", "quadrupole_coupling_size_MHz": 0.836, "highest_NQR_line_MHz": 0.453}, "P": {"Vzz_1e21_V_per_m2": 5.42, "asymmetry": 0.95}, "O1": {"Vzz_1e21_V_per_m2": 10.2, "asymmetry": 0.46, "isotope": "17O", "quadrupole_coupling_size_MHz": 6.3, "highest_NQR_line_MHz": 1.82}, "O2": {"Vzz_1e21_V_per_m2": 10.6, "asymmetry": 0.6, "isotope": "17O", "quadrupole_coupling_size_MHz": 6.57, "highest_NQR_line_MHz": 1.86}, "O3": {"Vzz_1e21_V_per_m2": 7.97, "asymmetry": 0.26, "isotope": "17O", "quadrupole_coupling_size_MHz": 4.94, "highest_NQR_line_MHz": 1.46}}}, "structure": {"cell": {"a": 7.135, "c": 6.997}, "sites": [["Ba", "3a", 0.3939, 0, "1/3"], ["B", "3a", 0.9068, 0, "1/3"], ["P", "3b", 0.3891, 0, "5/6"], ["O", "3b", 0.9596, 0, "5/6"], ["O", "6c", 0.1391, 0.3217, 0.0367], ["O", "6c", 0.1433, 0.5703, 0.2993]], "relaxed_in": "r²SCAN", "starting_structure": "a calculated one from the Materials Project"}, "ground_state": {"method": "r²SCAN", "program": "dft", "energy_above_hull_meV_per_atom": 0, "magnetic_order": "none"}, "notes_on_the_results": {"notes": ["By Löwdin's projections, B's p orbital along the axis of Vzz holds 0.61 electrons, and the two across it 0.57 each on average. These counts move charge from anions to cations, so they compare only between sites with like neighbours, and to about 0.03 electron. In our tests an imbalance of under 0.2 electron followed the gradient poorly.", "Where the asymmetry is near 1, Vzz's sign and axis say little."]}, "run_times": {"this_property": ["r²SCAN single point with electric field gradients (24 atoms, 144 k-points): 20 s on 4 vCPUs (AMD EPYC).", "r²SCAN single point (24 atoms, 144 k-points): 28 s on 4 vCPUs (AMD EPYC).", "Together these used 3.2 vCPU-minutes."]}}